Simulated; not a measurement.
{"formula": "NaBr", "space_group": "Fm-3m", "property": "relaxed structure and ground state", "method": {"name": "vdW-DF2", "program": "VASP 6.6.1", "in_general": "The crystal is relaxed with density functional theory in VASP, a plane-wave PAW code, using vdW-DF2, a nonlocal van der Waals functional, with spin. DFT starts from a learned potential's guess (PET-MAD or PET-OMat) where that lies near the starting structure, and from the starting structure too where the guess goes far. A few collinear magnetic orders are tried wherever a moment survives, and the relaxation keeps the starting symmetry unless such an order lowers it. All this is at 0 K, for perfectly ordered crystals, without zero-point energy, spin–orbit coupling or a Hubbard U. VASP gives the energies, forces and stresses, and our own optimiser moves the atoms and the cell, with the stress corrected for the finite cutoff."}, "structure": {"cell": {"a": 6.045}, "sites": [["Na", "4a", 0, 0, 0], ["Br", "4b", 0.5, 0.5, 0.5]], "relaxed_in": "vdW-DF2", "starting_structure": "a measured one from the Crystallography Open Database", "before_relaxation": {"space_group": "Fm-3m", "cell": {"a": 5.974}, "sites": [["Na", "4a", 0, 0, 0], ["Br", "4b", 0.5, 0.5, 0.5]]}}, "values": {"volume_Å3_per_atom": 27.61, "density_g_per_cm3": 3.09, "formation_energy_eV_per_atom": -1.722, "band_gap_eV": 3.84, "least_direct_gap_eV": 3.84, "magnetic_order": "none"}, "measured": ["Measured at 305 K: a = 5.974 Å (Deshpande, Acta Crystallographica, 1961; COD 9007464). The relaxed volume is 3.6% larger."], "notes_on_the_results": {"notes": ["Relaxed NaBr: space group Fm-3m, 2 atoms in the primitive cell, 27.61 Å³ per atom, 3.09 g/cm³", "Neighbours: Na has 6 Br at 3.02 Å [NaBr₆ octahedron]. Br has 6 Na at 3.02 Å.", "Formation energy: −1.722 eV per atom, from bcc Na (space group Im-3m) and solid Br₂ (space group Cmce).", "Magnetism: no moments survive from a start with parallel spins.", "Band gap (vdW-DF2): 3.84 eV, direct, at Γ."]}, "run_times": {"this_calculation": ["VASP, vdW-DF2 single point, 2 runs (2 atoms): 9 s (5×5×5 k-mesh, spin-polarised, light settings) and 12 s (7×7×7 k-mesh) on 16 vCPUs (AMD EPYC).", "The learned potential PET-OMat, finite-difference Hessian to precondition DFT's relaxation (2 atoms): 12 s on 4 vCPUs (AMD EPYC).", "VASP, vdW-DF2 relaxation (2 atoms, 5×5×5 k-mesh, 3 steps): 22 s on 16 vCPUs (AMD EPYC).", "VASP, vdW-DF2 single point with band energies (2 atoms, 6×6×6 k-mesh, bands at 47 k-points): 14 s on 16 vCPUs (Intel Xeon).", "Together these used 16 vCPU-minutes."]}}